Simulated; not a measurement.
{"formula": "CsAuCl3", "space_group": "I4/mmm", "property": "relaxed structure and ground state", "method": {"name": "revPBE+D3", "program": "dft", "in_general": "The crystal is relaxed with density functional theory in a plane-wave PAW code, using revPBE+D3, with spin. That is revPBE, a GGA functional, with the D3(BJ) correction for dispersion forces. DFT starts from a learned potential's guess (PET-MAD or PET-OMat) where that lies near the starting structure, and from the starting structure too where the guess goes far. A few collinear magnetic orders are tried wherever a moment survives, and the relaxation keeps the starting symmetry unless such an order lowers it. All this is at 0 K, for perfectly ordered crystals, without zero-point energy, spin–orbit coupling or a Hubbard U."}, "structure": {"cell": {"a": 7.496, "c": 11.054}, "sites": [["Cs", "4d", 0, 0.5, 0.25], ["Au", "2a", 0, 0, 0], ["Au", "2b", 0, 0, 0.5], ["Cl", "4e", 0, 0, 0.2098], ["Cl", "8h", 0.2776, 0.2776, 0]], "relaxed_in": "revPBE+D3", "starting_structure": "a measured one from the Crystallography Open Database", "before_relaxation": {"space_group": "I4/mmm", "cell": {"a": 7.49, "c": 10.87}, "sites": [["Cs", "4d", 0, 0.5, 0.25], ["Au", "2a", 0, 0, 0], ["Au", "2b", 0, 0, 0.5], ["Cl", "4e", 0, 0, 0.212], ["Cl", "8h", 0.272, 0.272, 0]]}}, "values": {"volume_Å3_per_atom": 31.06, "density_g_per_cm3": 4.66, "formation_energy_eV_per_atom": -1.141, "band_gap_eV": 0.67, "least_direct_gap_eV": 0.7, "magnetic_order": "none"}, "measured": ["Measured at an unlisted temperature: a = 7.490 Å and c = 10.870 Å (Elliott and Pauling, Journal of the American Chemical Society, 1938; COD 1010201). Cells that old were often given in kX units, and so may be 0.2% too short. The relaxed volume is 1.9% larger. In the measured cell, the relaxed fractional coordinates put every atom within 0.06 Å of its measured place."], "notes_on_the_results": {"notes": ["Relaxed CsAuCl₃: space group I4/mmm, 10 atoms in the primitive cell, 31.06 Å³ per atom, 4.66 g/cm³", "Neighbours: Cs has 12 Cl (4 at 3.77 and 8 at 3.84 Å) [CsCl₁₂ cuboctahedron]. Au1 has 6 Cl (2 at 2.32 and 4 at 2.94 Å, the nearest two 180° apart). Au2 has 6 Cl (4 at 2.36 and 2 at 3.21 Å) [AuCl₄ square]. Cl1 has 2 Au at 2.32 and 3.21 Å (180° apart) and 4 Cs at 3.77 Å. Cl2 has 2 Au at 2.36 and 2.94 Å (180° apart) and 4 Cs at 3.84 Å.", "Formation energy: −1.141 eV per atom, from bcc Cs (space group Im-3m), fcc Au (space group Fm-3m) and Cl₂ molecules.", "Magnetism: no moments survive from a start with parallel spins.", "Band gap (revPBE+D3): 0.67 eV, indirect, from a point near k = (0.41, 0, 0.01) to the zone-boundary point k = (0.5, 0, 0.5). At their nearest, the two edges' k-points lie 0.29 Å⁻¹ apart. The least direct gap is 0.70 eV, at a point near k = (0.46, 0, 0.04). Here k is in the reciprocal axes of the conventional cell."]}, "run_times": {"this_calculation": ["revPBE+D3 single point, 3 runs (10 atoms): from 7 s (3×3×3 k-mesh, spin-polarised) to 10 s (128 k-points) on 4 vCPUs (Intel Xeon), summing to 24 s.", "revPBE+D3 relaxation (10 atoms, 75 k-points, 5 steps): 10 s on 4 vCPUs (Intel Xeon).", "revPBE+D3 single point with band energies, 3 runs (10 atoms, 75 k-points): from 11 s (bands at 33 k-points) to 22 s (bands at 60 k-points) on 4 vCPUs, summing to 49 s.", "s-dftd3, D3 dispersion energies at several volumes (10 atoms): 1 s on 4 vCPUs (Intel Xeon).", "Together these used 5.6 vCPU-minutes."]}}